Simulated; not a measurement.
{"formula": "RbBaScSi3O9", "space_group": "P2_1/c", "property": "point defect", "of": {"defect": "Sc vacancy"}, "method": {"name": "r²SCAN supercell at one k-point, searched from several starting structures in PBEsol, corrected for its size, and set against HSE06's band edges", "program": "VASP 6.6.1, with our DFT code for the band edges and the permittivity, and pydefect 0.10.1 for the correction"}, "notes": ["Charges from +3 to −3 were calculated, in a supercell of 120 atoms whose images lie 12.4 Å apart. There, at one mean-value k-point, away from Γ, VASP relaxed 72 defect structures with PBEsol, and then, with r²SCAN, the best at each charge that the defect held. A relaxation stops, often at its first step in the second functional, once it is predicted to gain under 4 meV more in the first or 8 meV in the second, and that gain is counted. One that runs out of steps may have up to 50 meV left. The size correction (after Kumagai and Oba) uses a static permittivity of 8.5 to 10.1 by axis.", "Only the nearest neighbours are listed, so longer bonds may be left out.", "The remaining notes are on the crystal's structure and ground state.", "The gap in r²SCAN is typically 20 to 30% too narrow, by our tests."], "caution": "Some of these results are doubtful; see the notes after them.", "structure": {"cell": {"a": 6.97, "b": 10.226, "c": 13.758, "beta": 120.36}, "sites": [["Rb", "4e", 0.1648, 0.0537, 0.4207], ["Ba", "4e", 0.1711, 0.0588, 0.9122], ["Sc", "4e", 0.4777, 0.5039, 0.7343], ["Si", "4e", 0.1155, 0.2482, 0.6229], ["Si", "4e", 0.2503, 0.7465, 0.816], ["Si", "4e", 0.3698, 0.7357, 0.058], ["O", "4e", 0.0092, 0.2478, 0.2067], ["O", "4e", 0.0998, 0.7149, 0.0048], ["O", "4e", 0.1939, 0.1072, 0.1107], ["O", "4e", 0.2408, 0.6297, 0.7364], ["O", "4e", 0.2793, 0.1275, 0.6536], ["O", "4e", 0.3014, 0.6069, 0.295], ["O", "4e", 0.4097, 0.706, 0.9498], ["O", "4e", 0.44, 0.6132, 0.5899], ["O", "4e", 0.4945, 0.1252, 0.352]], "relaxed_in": "r²SCAN", "starting_structure": "a measured one from the Crystallography Open Database"}, "values": {"stable_charges": null, "transition_levels": null, "formation_energy_with_fermi_level_at_valence_band_top_eV": null, "formation_energy_with_fermi_level_in_mid_gap_eV": null}, "ground_state": {"method": "r²SCAN", "program": "our DFT code", "energy_above_hull_meV_per_atom": 0, "magnetic_order": "none"}, "notes_on_the_results": {"notes": ["The band edges are HSE06's, by our DFT code, 6.5 eV apart. Aligned by the mean electrostatic potential, HSE06's valence-band top lies 0.80 eV below r²SCAN's, and its conduction-band bottom 0.24 eV above r²SCAN's, whose gap is 5.46 eV with the supercell's settings. Unless it is said below, a deep level stays put while those edges move, so its depth changes by that edge's shift.", "The defect's levels aren't settled, since at a charge of +1 a run didn't finish or didn't settle.", "The study goes on without counting those runs of the defect, so none of the numbers below is settled. As the Fermi level rises through the gap, the defect's charge goes from +2 to +1, then 0, then −1, then −2, then −3. (+2/+1) lies 0.75 eV above the valence-band top and 5.75 eV below the conduction-band bottom. (+1/0) lies 1.30 eV above the valence-band top and 5.20 eV below the conduction-band bottom. (0/−1) lies 2.10 eV above the valence-band top and 4.40 eV below the conduction-band bottom. (−1/−2) lies 2.87 eV above the valence-band top and 3.64 eV below the conduction-band bottom. (−2/−3) lies 3.48 eV above the valence-band top and 3.02 eV below the conduction-band bottom.", "At a charge of −3, its 6 nearest O (at first 2.05 to 2.18 Å away) move by 0.3 to 0.5 Å outwards. At a charge of −2, with one unpaired electron and 86% of the atoms' spin on two O, one Si atom nearby moves 1.1 Å, and then has 4 O at 1.60 to 1.66 Å. At a charge of −1, one Si atom nearby moves 1.0 Å towards the site, and then has 4 O at 1.58 to 1.69 Å, while one other Si atom moves 1.0 Å, and two O have formed a bond of 1.51 Å. At a charge of 0, with one unpaired electron and 88% of the atoms' spin on two O, one Si atom nearby moves 1.0 Å, and then has 4 O at 1.57 to 1.73 Å, while one other Si atom moves 1.0 Å, and two O have formed a bond of 1.51 Å. At a charge of +1, one O atom nearby moves 1.1 Å away from the site, and then has 1 O at 1.51 Å and 1 Si at 1.73 Å, while 10 other O atoms move 0.5 to 0.9 Å, and 4 atoms have between them formed 2 O–O bonds of 1.51 Å.", "Formation energy, not settled: 4.79 eV with the Fermi level in mid-gap (4.28 eV at the valence-band top and −4.74 eV at the conduction-band bottom), under the conditions of growth that favour the defect most, with a chemical potential, counted from the element at 0 K, of −8.50 eV for Sc, in equilibrium with O₂ gas at 1000 K and 1 bar, solid BaSi₂O₅ from the Materials Project and solid Rb₂Si₂O₅ (structure by analogy). Under the conditions that favour it least, it costs 5.83 eV more. Where the energy is below zero, the defect would form until it had moved the Fermi level.", "At a charge of −3 the defect can capture a hole from the valence-band top, which frees 3.48 eV. Its luminescence isn't settled, since its levels aren't, so these numbers are only for information. The atoms then move, by 10.1 amu^½ Å in mass-weighted distance, and give 1.64 eV to phonons, so the emission peaks at 1.83 eV. Of that relaxation, 0.40 eV is the correction for the cell's size, mostly for the ions' polarisation beyond it. The motion and its forces are only those within the cell. By the forces that set off that motion, the phonons' mean energy is 37 meV, and so the Huang–Rhys factor is 44. That makes the band 0.58 eV wide at half its height in the cold, and 0.74 eV at 300 K. The two states' parabolas cross 0.51 eV up, which is the classical barrier to capture without light. Any error in HSE06's gap passes into these energies.", "At a charge of +3, +1 and −1 at least one starting structure didn't settle, or rearranged the whole cell, and is left out. At a charge of −1 or above, the vacancy's holes can bond the anions around it in many ways. So further starting structures brought those anions together, or moved one towards the empty site. The most promising new structures, if any, were also relaxed in r²SCAN, and count where it finds them clearly lower. A still lower one isn't ruled out. Not every starting structure settled in the search for a distortion that traps a hole at a charge of −3, so a lower state at a charge of −2 may have been missed.", "These further numbers aren't settled. At a charge of −2 the search for a trapped hole found one that is bound by 4.67 eV, but without the hole that structure relaxes in PBEsol to 0.87 eV below the counted one at −3. The distortion that traps the hole costs 0.48 eV, so that its light would peak at 1.35 eV."], "on_the_method": {"known_error": "This sort of defect wasn't checked systematically, but donors' levels deeper than 0.1 eV were 0.4 eV from measured ones on average, and anion vacancies' 0.6 eV; formation energies were 0.5 eV off for Schottky and Frenkel pairs, nearly all in halides, and a like calculation of neutral oxygen vacancies was 0.8 eV off."}}, "run_times": {"this_property": ["Our DFT code, r²SCAN single point (60 atoms, 12 k-points): 15 s on 16 vCPUs (Intel Xeon).", "Our DFT code, HSE06 single point with band energies (60 atoms, 8 k-points, bands at 1 k-point): 5.2 min on 32 vCPUs (Intel Xeon).", "Our DFT code, r²SCAN single point with band energies (60 atoms, 36 k-points, bands at 4 k-points): 16 s on 16 vCPUs (AMD EPYC).", "Our DFT code, r²SCAN DFPT Γ-point phonons, permittivity and Born charges with their ground state (60 atoms, 12 k-points, further k-points of its own for the field's response): 4.9 min on 16 vCPUs (Intel Xeon).", "pydefect, finite-size charge corrections, 87 runs: 1 to 4 s each on 4 vCPUs, summing to 3.2 min.", "Its runs, timed or not, include those on the perfect crystal, and any on an element, but not those behind its hull of competing phases."]}}